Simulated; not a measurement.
{"formula": "BiInCl4", "space_group": "C2/c", "property": "relaxed structure and formation energy", "method": {"name": "r²SCAN+rVV10", "program": "dft"}, "notes": ["The values with spin–orbit coupling rest on a further run, with no atom moved. All the others leave it out. In our tests on four compounds of Pb, formation energies lay 0.12 eV per atom below measured enthalpies on average without the coupling, and 0.03 below with it.", "The hull is built from a list of measured and predicted phases of these elements, in the same method. Most of those were relaxed by a learned potential and then loosely by DFT, which in a few left the potential's cell as it was.", "Without spin–orbit coupling, which lowers free atoms of Tl, Pb, Bi and Po, the cohesive energy is too high.", "A label such as Cl1 counts that element's sites, in the structure's order.", "The formation energy is relative to rhombohedral Bi, fcc In and Cl₂ molecules.", "Our list of phases has no other structure of this formula, so none was compared.", "Without spin–orbit coupling, the gap in r²SCAN+rVV10 of a compound of Pb, Bi or Po can be far wider than the real one, as it is in PbTe and Bi₂Te₃.", "With spin–orbit coupling a gap in r²SCAN+rVV10 is usually too narrow, so it needn't be nearer the real one than the gap without."], "caution": "Some of these results are doubtful; see the notes after them.", "structure": {"cell": {"a": 10.416, "b": 14.672, "c": 6.782, "beta": 129.13}, "sites": [["Bi", "4e", 0, 0.0734, 0.25], ["In", "4e", 0, 0.3592, 0.25], ["Cl", "8f", 0.2123, 0.0562, 0.7679], ["Cl", "8f", 0.1579, 0.1983, 0.2027]], "relaxed_in": "r²SCAN+rVV10", "before_relaxation": {"source": "a calculated one from the Alexandria database", "space_group": "C2/c", "cell": {"a": 9.435, "b": 16.717, "c": 7.249, "beta": 120.34}, "sites": [["Bi", "4e", 0, 0.0657, 0.25], ["In", "4e", 0, 0.3263, 0.25], ["Cl", "8f", 0.1894, 0.0548, 0.6888], ["Cl", "8f", 0.1977, 0.1778, 0.2505]]}}, "values": {"formation_energy_eV_per_atom": -1.106, "energy_above_hull_meV_per_atom": 142, "cohesive_energy_eV_per_atom": 2.85, "band_gap_eV": 2.58, "gap_is_direct": false, "least_direct_gap_eV": 2.74, "density_g_per_cm3": 3.85, "volume_Å3_per_atom": 33.5, "magnetic_order": "none", "formation_energy_with_spin_orbit_eV_per_atom": -1.032, "band_gap_with_spin_orbit_eV": 1.88, "least_direct_gap_with_spin_orbit_eV": 2.05, "dimensions_of_bonding": 3, "is_polar": false, "nearest_neighbours_Å": {"Bi–Cl": 2.61, "In–Cl": 3.01}, "neighbours": {"Bi": "6 Cl (2 at 2.61, 2 at 2.74 and 2 at 2.86 Å) [BiCl₆ octahedron, angles 85 to 99°]", "In": "6 Cl (2 at 3.01, 2 at 3.24 and 2 at 3.32 Å) [2 more Cl at 3.96 Å]", "Cl1": "2 Bi at 2.74 and 2.86 Å (92° apart) and 1 In at 3.32 Å", "Cl2": "1 Bi at 2.61 Å and 2 In at 3.01 and 3.24 Å"}, "lowest_mixture_of_other_formulas": [{"formula": "InCl3", "space_group": "C2/m", "share_of_atoms": 0.667, "formation_energy_eV_per_atom": -1.461, "structure_is_by_analogy": true}, {"formula": "BiCl3", "space_group": "Cmc2_1", "share_of_atoms": 0.222, "formation_energy_eV_per_atom": -1.23, "structure_is_from": "our own calculations"}, {"formula": "Bi", "share_of_atoms": 0.111}], "energy_above_that_mixture_meV_per_atom": 142}, "notes_on_the_results": {"notes": ["DFT reaches this structure both by itself and after a learned potential has taken the relaxation's first steps. No distortion of lower symmetry was looked for, except any that an order of spins or orbitals brings, so the crystal may be unstable against one.", "The crystal's relaxation moved far from the starting structure.", "Through its 6 Cl, Bi shares edges with 2 Bi and 3 In, and corners with 2 In. Through its 6 Cl, In shares edges with 3 Bi and 2 In, and corners with 2 Bi.", "No moments survive from a start with parallel spins.", "The band gap is indirect, from Γ to the zone-boundary point k = (0, 1, 0). The least direct gap lies at the zone-boundary point k = (0, 1, 0). Here k is in the reciprocal axes of the conventional cell."], "on_the_method": {"known_error": "On compounds with a large volume per atom in our tests, it missed measured formation enthalpies by 0.06 eV per atom and volumes by 1.7% on average. Its competing phases and elements may have used any of our builds. Put on one zero, their energies agreed within 0.13 meV per atom in nine of ten, but about one magnetic run in fifty ended in another state."}}, "run_times": {"relaxation_and_ground_state": ["The learned potential PET-MAD, first guess at the structure, which DFT may not use (12 atoms): 16 s on 4 vCPUs (AMD EPYC).", "r²SCAN+rVV10 single point, 3 runs (12 atoms): from 14 s (16 k-points) to 32 s (24 k-points, spin-polarised) on 4 vCPUs (Intel Xeon), summing to 73 s.", "r²SCAN+rVV10 relaxation, 4 runs (12 atoms): from 4 s (36 k-points, 2 steps) to 22 s (24 k-points, 10 steps) on 16 vCPUs, summing to 45 s.", "r²SCAN+rVV10 relaxation (12 atoms, 16 k-points, 2 steps): 17 s on 4 vCPUs (Intel Xeon).", "r²SCAN+rVV10 single point with band energies, 2 runs (12 atoms, 36 k-points): 4 s (bands at 22 k-points) and 20 s (bands at 80 k-points) on 16 vCPUs.", "r²SCAN+rVV10+SOC single point with band energies, 2 runs (12 atoms, 16 k-points): 21 s (bands at 12 k-points) and 48 s (with a search for the band edges over many further k-points) on 16 vCPUs (Intel Xeon).", "Together these used 44 vCPU-minutes."]}}